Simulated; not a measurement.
{"formula": "CaLaPdPt", "space_group": "Amm2", "property": "orbital make-up of the electronic states", "method": {"name": "r²SCAN, with Löwdin's projections of the states", "program": "our DFT code", "known_error": "In our tests on 61 crystals, our DFT code and VASP agreed within 0.05 eV on a centre and 1 point on a share nine times in ten, but another choice of orbitals often changes a share by 10 to 60% of itself, and typically moves a centre by 0.1 eV, or by 0.3 for an early metal's d and 0.7 for a metal's p."}, "notes": ["Our DFT code projects the states on free atoms' orbitals, made orthogonal by Löwdin's method, and our own script averages over energy, so counts and shares are approximate.", "A shell's centre is the mean energy of the middle 80% of its filled states, over all its element's atoms, and its marks are the means around their 10% and 90% points. Its count includes its share of the bonds, so a formally empty shell has one too.", "Energies are from the Fermi level, and states are counted down to −12 eV, or −17 for La 5d. A shell may have gaps between its marks, so its centre is a mean and needn't be a level. Weight in a distant band can pull a mark far out, and the centre too.", "Densities of states are of both spins, and are converged to about 5%, except beside narrow peaks and in dips. Those at the Fermi level are averaged over about 0.1 eV, so beside a steep edge they take in its tail.", "The rest of the states lies in shells that aren't named, such as most elements' outer s, or in no orbital, as between the atoms. Most metals' empty p shells aren't projected on, so their neighbours' counts and shares take in part of that weight.", "The empty d shell of Ca is projected on for the shares, and not for the counts.", "The d shells of Ca and La are wide enough to take in part of the neighbours' states, so their weight in the filled states and at the Fermi level can be too high.", "The f shell of La is empty in the free atom, so its count is mixed in from other states, and its weight in the filled states and at the Fermi level depends much on the projection.", "These states are calculated without spin–orbit coupling, which would split Pt 5d."], "structure": {"cell": {"a": 4.526, "b": 3.955, "c": 10.788}, "sites": [["Ca", "2a", 0, 0, 0], ["La", "2b", 0.5, 0, 0.277], ["Pd", "2a", 0, 0, 0.7179], ["Pt", "2b", 0.5, 0, 0.5542]], "relaxed_in": "r²SCAN", "starting_structure": "a calculated one from the Alexandria database"}, "values": {"filled_shells": {"La 5d": {"electrons_per_atom": 2.2, "centre_eV": -2.59, "lower_mark_eV": -4.4, "upper_mark_eV": -0.3}, "La 4f": {"electrons_per_atom": 0.2, "centre_eV": -2.48, "lower_mark_eV": -4.0, "upper_mark_eV": -0.4}, "Pd 4d": {"electrons_per_atom": 9.4, "centre_eV": -3.23, "lower_mark_eV": -4.2, "upper_mark_eV": -2.2}, "Pt 5d": {"electrons_per_atom": 9.2, "centre_eV": -3.09, "lower_mark_eV": -4.1, "upper_mark_eV": -2.1}}, "states_at_the_fermi_level_per_eV_per_atom": 0.54, "mean_states_per_eV_per_atom_in_ranges_from_the_fermi_level": {"−1.5 to 0 eV": 0.35, "−0.3 to 0 eV": 0.44, "0 to 0.3 eV": 0.67, "0 to 1.5 eV": 0.81}, "shares_at_the_fermi_level_percent": {"La 5d": 41, "Ca 3d": 14, "Pt 5d": 6, "Pd 4d": 4, "La 4f": 4, "the rest": 32}, "states_at_the_fermi_level_per_eV_per_atom_of_its_element": {"Ca 3d": 0.31, "La 5d": 0.88, "La 4f": 0.079, "Pd 4d": 0.091, "Pt 5d": 0.13}}, "ground_state": {"method": "r²SCAN", "program": "our DFT code", "energy_above_hull_meV_per_atom": 6, "magnetic_order": "none"}, "notes_on_the_results": {"notes": ["Within 1.5 eV of the Fermi level the density of states, per eV and atom and averaged over about 0.1 eV, is highest (1.09) at +1.20 eV. Within 1.5 eV of the Fermi level it is lowest (0.024) at −0.95 eV."]}, "run_times": {"this_property": ["Our DFT code, r²SCAN single point with density of states, 2 runs (4 atoms, 800 k-points, 4,860-point k-mesh for the density of states): 24 to 25 s each on 16 vCPUs (AMD EPYC).", "Of these, the runs added for the analysis of the shells (methods run: r²SCAN) used 6.7 vCPU-minutes.", "Of these, the runs added for the analysis of the Fermi level (methods run: r²SCAN) used 6.4 vCPU-minutes.", "A calculation may also rest on runs that weren't added for it."]}}